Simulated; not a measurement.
{"formula": "CaCO3", "space_group": "R-3c", "property": "the elastic constants, and the bulk, shear and Young's moduli", "method": {"name": "small strains, starting from the crystal as relaxed in revPBE", "program": "our DFT code", "run_in": "revPBE", "as_run": ["Our DFT code strained the relaxed crystal, in revPBE."], "by_quantity": ["bulk modulus: revPBE, Hill's mean"], "in_general": "The cell is strained slightly along each independent direction, its atoms are relaxed, and the elastic constants are read from the stresses, in the ground state's own method and magnetic order. The moduli are Hill's means for a dense polycrystal at 0 K. They say how a perfect crystal gives at first, and nothing of when it yields or breaks. Our DFT code, VASP or ABINIT gives the forces and stresses, and our own scripts fit the constants to them. Outside our DFT code they also relax the atoms, and they correct VASP's stress for its cutoff."}, "notes": ["Our DFT code strained the relaxed crystal, in revPBE."], "values": {"bulk_modulus_in_GPa": 66, "shear_modulus_in_GPa": 30, "Young's_modulus_in_GPa": 79}, "structure": {"cell": {"a": 5.084, "c": 17.603}, "sites": [["Ca", "6b", 0, 0, 0], ["C", "6a", 0, 0, 0.25], ["O", "18e", 0.2558, 0, 0.25]], "relaxed_in": "revPBE", "starting_structure": "a measured one from the Crystallography Open Database"}, "notes_on_the_results": {"notes": ["Elastic constants in GPa (atoms relaxed under strains of about 1%, x along a and y in the plane of a and b): C₁₁ = 132, C₁₂ = 49.6, C₁₃ = 44.0, C₃₃ = 77.5, C₄₄ = 28.4, C₁₄ = 13.5.", "A polycrystal, by Hill's mean: bulk modulus 66.0 GPa, shear modulus 30.3 GPa, Young's modulus 78.9 GPa, Poisson's ratio 0.30."]}, "run_times": {"this_calculation": ["Our DFT code, revPBE relaxation in a fixed cell for the elastic constants, 4 runs (10 atoms, 196 k-points, 5 steps): 5 to 9 s each on 16 vCPUs, summing to 24 s.", "Our DFT code, revPBE relaxation in a fixed cell for the elastic constants (10 atoms, 196 k-points, 1 step): 2 s on 4 vCPUs (AMD EPYC).", "Together these used 6.5 vCPU-minutes."]}}